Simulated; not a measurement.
{"material": "amorphous SiO₂/largely crystalline HfO₂ with an oxide layer of 75% Yb and 25% Mg", "family": "dipole layers between amorphous silica and largely crystalline hafnia", "design": {"dopant": "Mg", "codopant": "Yb", "share": 75}, "added_cations_1e14_per_cm2": {"Mg": 1.81, "Yb": 5.44}, "method": "Learned potentials made this structure. NEP89 quenched the two films, and PET-MAD relaxed them, and then, with every mass set to 25 u, melted the middle of the stack at 5000 K, held it at 3200 K for 4.5 ps, cooled it to 1400 K in 9 ps and then to 100 K, and relaxed it. r²SCAN in VASP at 420 eV (PAW, Γ point, dipole correction) then relaxed it for up to 12 steps, towards 0.12 eV/Å. Atoms tagged 0 stayed where the potentials put them, and those tagged 2 moved as one body. A threshold shift is the vacuum step of a blank, which is the same stack with a layer of HfO₂, less this stack's. The learned potential is poor for open 4f shells, so it melted Lu in place of Yb, and only the DFT relaxation tells the two apart. There Yb is trivalent, with its 4f electrons held in the core, so their levels are left out of the gap. Our DFT code has no PAW file of Eu, Gd or Yb with 4f in the core, so VASP calculated these cells. The undoped ones are our DFT code's.", "check_against_measurements": "This method missed its check: for six elements, differences between mean shifts were 0.32 V off, where 0.25 was allowed and predicting no change gives 0.44. That supports a large change's direction, and not its size. The other quantities are unchecked. No measured shift was compared for Yb.", "limits": "There is no silicon channel, gate metal or fixed charge, and the layer was put at the interface by hand. The potentials have no explicit long-range electrostatics. PET-MAD's energies favour large dipoles more than r²SCAN's do, so it probably exaggerates differences between layers. The slab's free faces can set its gap. The melt's height is fixed by an assumed volume for each oxide, which the added thickness mostly repeats.", "note": "This is one small glass. Its step scatters from glass to glass by 0.6 to 1.2 V, depending on the layer, so only the mean of many is a prediction. A state's shares are of its weight inside VASP's PAW spheres, and another division would give other shares.", "zero_of_the_shifts": "The blank only adds HfO₂ to HfO₂, which should shift nothing, yet its vacuum step lies 0.26 ± 0.05 V from that of the stack with no layer, for an unknown cause. So the zero of these shifts is unsure by about that much, and those from the blank were mostly more negative than the measured ones.", "threshold_shift_of_all_cells_V": {"mean": -0.277, "standard_error": 0.067, "cells": 126, "mean_from_the_stack_with_no_layer": -0.003}, "r2SCAN": {"vacuum_step_hafnia_less_silica_eV": -0.9, "slab_gap_eV": 4.333, "highest_filled_state_shares": {"O": 0.91, "Si": 0.0, "Hf": 0.07, "Mg": 0.0, "Yb": 0.01}, "lowest_empty_state_shares": {"O": 0.14, "Si": 0.0, "Hf": 0.85, "Mg": 0.0, "Yb": 0.01}, "threshold_shift_V": -0.068, "largest_force_left_eV_per_angstrom": 0.153, "dopants": {"Mg": {"effective_coordination_number": 4.86, "oxygen_bond_angstrom": 2.09, "share_of_its_oxygens_on_Si": 0.22, "share_of_its_oxygens_on_Hf": 0.89}, "Yb": {"effective_coordination_number": 5.05, "oxygen_bond_angstrom": 2.189, "share_of_its_oxygens_on_Si": 0.48, "share_of_its_oxygens_on_Hf": 0.52}}, "Si_O_Si_bridges": 41, "oxygens_on_one_Si": 14, "O_O_bonds": 0}, "structure_from_the_learned_potentials": {"cell_angstrom": [10.5, 10.5, 29.0], "elements": "O O O Si O O Si O O Si Si Si O O Si Si O Si O Si O Si Si Si O O Si O Si O O O Si Si O O Si O O Si O O Si O O O O O O O O O O Si O Si Si O O Si O O O O O O O O Si O O O O Hf Hf O O O O O O O O Hf Hf O O Hf O O O Hf O O O O Hf Hf O O O O Hf O Hf O O O Hf O Hf Hf O O O O O Hf Hf Hf O O O Hf Hf O O Hf O Hf O O O Hf O Hf O O O O Hf O Hf O O Mg Yb O O O O O O Yb Yb O Yb O Mg O Yb O Yb", "tags": "0110111100111100010000100000110111010111101111010000110011100111100010102121122122212112121111111122221112222122121112211221221112222211211222111111111111111111111", "positions_angstrom": [[9.99, 1.163, 5.484], [7.768, 1.322, 10.974], [2.318, 9.08, 16.415], [6.334, 0.602, 7.274], [10.262, 8.086, 9.426], [3.431, 8.504, 14.062], [7.21, 2.775, 11.372], [9.847, 8.151, 12.092], [8.33, 4.993, 7.977], [7.31, 4.896, 9.241], [1.24, 2.68, 8.91], [3.647, 7.72, 9.376], [8.319, 9.402, 10.487], [0.712, 3.243, 10.328], [10.016, 8.405, 7.865], [2.273, 7.023, 7.095], [2.165, 5.665, 6.196], [9.514, 7.35, 13.444], [5.89, 4.426, 8.561], [10.462, 2.546, 6.274], [2.137, 4.033, 8.266], [7.879, 7.685, 6.051], [4.43, 3.517, 12.039], [8.198, 4.75, 6.36], [9.816, 9.944, 7.364], [5.176, 10.099, 6.722], [4.969, 8.501, 6.944], [7.59, 0.715, 6.256], [5.891, 9.436, 17.659], [6.827, 6.202, 10.107], [8.616, 7.689, 7.489], [6.378, 6.095, 12.671], [7.508, 5.076, 13.404], [9.828, 8.975, 10.701], [2.608, 6.528, 8.62], [7.812, 3.755, 10.228], [9.007, 10.452, 6.039], [10.172, 0.6, 14.437], [5.614, 2.545, 11.47], [7.122, 10.462, 10.304], [2.018, 1.23, 9.298], [3.49, 7.952, 6.5], [5.621, 6.129, 11.205], [8.535, 7.992, 14.571], [0.428, 10.159, 10.71], [5.461, 8.123, 18.612], [8.546, 9.016, 5.288], [7.27, 4.793, 14.984], [6.987, 0.029, 8.639], [0.841, 7.789, 7.144], [8.214, 6.169, 5.517], [1.482, 3.083, 5.913], [3.025, 2.94, 11.522], [1.99, 10.453, 10.347], [6.249, 7.796, 6.206], [5.566, 3.624, 7.162], [1.468, 3.336, 11.781], [4.446, 7.345, 10.859], [2.753, 0.036, 11.759], [2.477, 4.132, 6.681], [10.492, 2.224, 7.856], [7.646, 3.587, 12.727], [5.848, 9.975, 11.14], [2.743, 9.041, 9.73], [4.659, 4.874, 11.141], [5.664, 2.043, 7.474], [4.088, 3.887, 6.534], [4.992, 8.235, 8.533], [0.774, 1.803, 14.309], [6.736, 4.058, 6.113], [0.866, 2.165, 12.735], [9.41, 3.754, 5.93], [3.555, 0.53, 21.699], [9.024, 0.55, 19.651], [2.143, 5.787, 22.184], [10.107, 2.233, 19.981], [2.724, 9.293, 19.803], [8.763, 2.288, 23.663], [8.765, 9.284, 23.664], [4.902, 5.831, 19.76], [1.028, 0.537, 21.898], [6.279, 4.038, 21.899], [0.706, 9.288, 23.71], [9.078, 7.598, 19.635], [10.059, 0.536, 23.291], [0.318, 3.178, 15.099], [7.841, 2.047, 16.667], [2.144, 9.286, 22.184], [2.415, 2.311, 20.104], [8.764, 5.788, 23.666], [2.395, 0.754, 17.991], [8.972, 3.939, 19.598], [7.581, 2.164, 19.784], [10.334, 9.204, 16.264], [2.331, 4.023, 18.09], [5.43, 6.457, 16.465], [6.348, 5.965, 18.299], [6.19, 2.43, 17.947], [8.807, 7.531, 21.706], [3.514, 9.284, 23.657], [8.807, 0.532, 21.707], [0.705, 2.288, 23.711], [1.012, 9.586, 17.998], [10.333, 9.405, 19.713], [3.779, 7.59, 15.969], [6.28, 0.539, 21.898], [3.554, 4.034, 21.7], [1.026, 4.037, 21.896], [4.807, 7.537, 23.285], [2.325, 5.825, 20.038], [7.395, 9.288, 22.191], [2.142, 2.288, 22.183], [10.36, 5.691, 16.265], [5.953, 2.287, 23.712], [7.817, 9.268, 20.079], [7.437, 9.644, 17.229], [0.188, 7.568, 18.112], [4.806, 0.536, 23.284], [10.059, 4.036, 23.29], [1.034, 5.593, 18.282], [5.165, 4.256, 17.878], [1.028, 7.536, 21.897], [6.28, 7.538, 21.9], [3.731, 4.093, 19.51], [4.807, 4.036, 23.284], [5.954, 5.786, 23.712], [10.27, 3.838, 18.003], [9.408, 7.441, 16.354], [7.608, 5.903, 20.066], [7.394, 2.288, 22.19], [3.512, 2.285, 23.654], [3.514, 5.788, 23.655], [0.707, 5.786, 23.71], [10.059, 7.536, 23.289], [10.134, 5.702, 19.746], [3.67, 7.429, 19.548], [3.556, 7.532, 21.699], [4.871, 2.417, 19.596], [2.827, 6.953, 17.801], [8.804, 4.035, 21.707], [7.394, 5.788, 22.192], [5.953, 9.289, 23.711], [3.656, 0.756, 19.596], [3.098, 5.734, 15.3], [10.149, 0.676, 17.83], [1.066, 2.359, 18.549], [8.956, 3.836, 16.248], [2.125, 1.031, 14.882], [7.621, 4.258, 18.001], [8.111, 7.09, 17.821], [4.907, 2.204, 16.411], [4.548, 3.788, 13.602], [1.341, 4.744, 12.513], [8.827, 0.283, 16.106], [1.235, 5.237, 14.498], [5.396, 0.296, 18.471], [1.398, 9.431, 14.565], [0.467, 7.318, 14.226], [3.612, 0.655, 16.251], [8.971, 5.824, 13.195], [4.859, 4.39, 15.589], [4.903, 9.392, 16.359], [4.24, 9.226, 12.186]]}, "structure_after_r2SCAN": {"cell_angstrom": [10.5, 10.5, 29.0], "elements": "O O O Si O O Si O O Si Si Si O O Si Si O Si O Si O Si Si Si O O Si O Si O O O Si Si O O Si O O Si O O Si O O O O O O O O O O Si O Si Si O O Si O O O O O O O O Si O O O O Hf Hf O O O O O O O O Hf Hf O O Hf O O O Hf O O O O Hf Hf O O O O Hf O Hf O O O Hf O Hf Hf O O O O O Hf Hf Hf O O O Hf Hf O O Hf O Hf O O O Hf O Hf O O O O Hf O Hf O O Mg Yb O O O O O O Yb Yb O Yb O Mg O Yb O Yb", "tags": "0110111100111100010000100000110111010111101111010000110011100111100010102121122122212112121111111122221112222122121112211221221112222211211222111111111111111111111", "positions_angstrom": [[9.99, 1.163, 5.484], [7.756, 1.316, 11.003], [2.29, 9.238, 16.253], [6.334, 0.602, 7.274], [10.27, 8.09, 9.418], [3.362, 8.621, 13.93], [7.192, 2.78, 11.36], [9.927, 8.254, 12.043], [8.33, 4.993, 7.977], [7.31, 4.896, 9.241], [1.232, 2.708, 8.894], [3.643, 7.727, 9.374], [8.301, 9.399, 10.468], [0.659, 3.326, 10.261], [10.016, 8.405, 7.865], [2.273, 7.023, 7.095], [2.165, 5.665, 6.196], [9.515, 7.433, 13.352], [5.89, 4.426, 8.561], [10.462, 2.546, 6.274], [2.137, 4.033, 8.266], [7.879, 7.685, 6.051], [4.412, 3.567, 11.95], [8.198, 4.75, 6.36], [9.816, 9.944, 7.364], [5.176, 10.099, 6.722], [4.969, 8.501, 6.944], [7.59, 0.715, 6.256], [5.863, 9.667, 17.456], [6.862, 6.232, 10.07], [8.616, 7.689, 7.489], [6.379, 6.165, 12.615], [7.521, 5.158, 13.318], [9.826, 9.033, 10.645], [2.608, 6.528, 8.62], [7.798, 3.73, 10.196], [9.007, 10.452, 6.039], [10.16, 0.769, 14.272], [5.593, 2.553, 11.446], [7.118, 10.472, 10.292], [2.047, 1.284, 9.276], [3.49, 7.952, 6.5], [5.64, 6.171, 11.151], [8.511, 8.087, 14.439], [0.388, 10.245, 10.579], [5.424, 8.357, 18.404], [8.546, 9.016, 5.288], [7.258, 4.917, 14.892], [6.987, 0.029, 8.639], [0.841, 7.789, 7.144], [8.214, 6.169, 5.517], [1.482, 3.083, 5.913], [3.002, 3.045, 11.387], [1.967, 10.523, 10.329], [6.249, 7.796, 6.206], [5.566, 3.624, 7.162], [1.46, 3.49, 11.678], [4.45, 7.349, 10.827], [2.65, 0.106, 11.781], [2.477, 4.132, 6.681], [10.492, 2.224, 7.856], [7.626, 3.65, 12.681], [5.819, 9.993, 11.085], [2.784, 9.074, 9.8], [4.721, 4.894, 11.042], [5.664, 2.043, 7.474], [4.088, 3.887, 6.534], [4.992, 8.235, 8.533], [0.765, 1.964, 14.188], [6.736, 4.058, 6.113], [0.852, 2.334, 12.625], [9.41, 3.754, 5.93], [3.554, 0.769, 21.466], [9.023, 0.773, 19.436], [2.142, 6.026, 21.95], [10.099, 2.44, 19.79], [2.704, 9.521, 19.582], [8.763, 2.527, 23.43], [8.765, 9.523, 23.431], [4.887, 6.071, 19.541], [1.027, 0.776, 21.665], [6.278, 4.278, 21.666], [0.705, 9.527, 23.477], [9.079, 7.831, 19.428], [10.059, 0.776, 23.057], [0.328, 3.342, 14.98], [7.858, 2.244, 16.528], [2.143, 9.526, 21.951], [2.412, 2.545, 19.881], [8.764, 6.028, 23.432], [2.397, 0.967, 17.785], [8.988, 4.15, 19.404], [7.577, 2.392, 19.578], [10.319, 9.409, 16.087], [2.355, 4.263, 17.87], [5.434, 6.672, 16.292], [6.361, 6.194, 18.118], [6.199, 2.655, 17.781], [8.806, 7.77, 21.473], [3.513, 9.524, 23.424], [8.807, 0.771, 21.474], [0.704, 2.527, 23.478], [1.016, 9.81, 17.804], [10.317, 9.632, 19.493], [3.767, 7.783, 15.829], [6.279, 0.778, 21.665], [3.553, 4.273, 21.467], [1.025, 4.276, 21.662], [4.806, 7.776, 23.052], [2.317, 6.053, 19.83], [7.394, 9.527, 21.958], [2.141, 2.527, 21.95], [10.375, 5.855, 16.136], [5.952, 2.526, 23.479], [7.814, 9.501, 19.86], [7.406, 9.873, 17.03], [0.214, 7.777, 17.93], [4.806, 0.775, 23.051], [10.059, 4.275, 23.056], [1.035, 5.806, 18.114], [5.204, 4.481, 17.706], [1.028, 7.775, 21.664], [6.28, 7.778, 21.667], [3.739, 4.33, 19.294], [4.806, 4.276, 23.051], [5.953, 6.026, 23.479], [10.296, 4.035, 17.847], [9.461, 7.625, 16.201], [7.593, 6.161, 19.858], [7.393, 2.527, 21.957], [3.511, 2.524, 23.421], [3.513, 6.027, 23.422], [0.706, 6.025, 23.477], [10.058, 7.775, 23.056], [10.112, 5.924, 19.539], [3.662, 7.659, 19.342], [3.555, 7.772, 21.466], [4.85, 2.644, 19.38], [2.824, 7.142, 17.614], [8.804, 4.274, 21.474], [7.394, 6.027, 21.959], [5.953, 9.528, 23.478], [3.643, 0.992, 19.384], [3.13, 5.929, 15.131], [10.158, 0.899, 17.629], [1.066, 2.561, 18.343], [8.972, 4.02, 16.123], [2.11, 1.195, 14.752], [7.649, 4.493, 17.828], [8.122, 7.32, 17.626], [4.925, 2.429, 16.248], [4.488, 3.876, 13.506], [1.379, 4.913, 12.388], [8.812, 0.478, 15.93], [1.264, 5.376, 14.394], [5.374, 0.522, 18.276], [1.382, 9.6, 14.411], [0.451, 7.429, 14.164], [3.624, 0.899, 16.077], [8.982, 5.902, 13.079], [4.872, 4.599, 15.449], [4.87, 9.615, 16.155], [4.169, 9.274, 12.07]]}, "run_times": ["melt and quench of 2 cells with the learned potential PET-MAD, 64 runs (163 atoms): 2,110 to 5,695 s each on 4 vCPUs (AMD EPYC, Intel Xeon).", "r²SCAN relaxation in VASP, 128 runs (163 atoms): 940 to 15,876 s each on 16 vCPUs (AMD EPYC, Intel Xeon).", "HSE06 single point in VASP, 4 runs (163 atoms): 1,570 to 2,206 s each on 16 vCPUs (AMD EPYC)."]}